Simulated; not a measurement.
{"material": "amorphous Al₀.₆Ga₀.₄O₁.₅ on monolayer MoS₂", "family": "amorphous insulators on monolayer channels", "design": {"channel": "MoS2", "host": "Al", "guest": "Ga", "share": 0.4, "nitrogen": 0}, "what": "one periodic stack of amorphous Al₀.₆Ga₀.₄O₁.₅ and monolayer MoS₂, with two interfaces", "formula": "Al32Ga22Mo12H8O85S24", "method": "A stack is periodic, with one perfect trigonal prismatic sheet of 12 formula units between the two faces of a film of the insulator. The film was melted and quenched alone by the learned potential PET-MAD, with every mass set to 25 u, and four hydrogens on each face, which extra anions balance (two H₂O in an oxide). Restraints kept it within 21 Å, the anions apart, and each hydrogen on an anion near its face. That potential, with D3's dispersion, laid the sheet on the film and set the stack's height. Then r²SCAN+rVV10 relaxed its atoms for up to about eight steps at Γ, and r²SCAN at one other k-point lined up the sheet and the film's middle by the potentials at their atoms. The insulator's edges are medians over 6 cells of the glass alone, which PET-MAD quenched and r²SCAN relaxed. They are from PBE0 with 1/ε∞ of exact exchange, in one snapshot of PET-MAD's zero-point and 300 K vibrations. The sheet is cut from the 2H crystal, as r²SCAN+rVV10 relaxes that. Its edges are the free sheet's in HSE06, each moved as spin–orbit coupling moves r²SCAN's. The code is our DFT code, but for the crystal, the spin–orbit shifts and the glass's ε∞, which are VASP's.", "check_against_measurements": {"summary": "This method failed its check, against 20 barriers for holes by photoemission on MoS₂ and WS₂ of one or more layers. A change of insulator was 1.31 eV off (root mean square), where 0.5 was allowed and predicting no change gives 1.28. The values were 1.0 eV off, and the worst, one each of TiO₂ and ZnO, 2.5 eV. Three changes of channel on silica were 0.95 eV off, against 0.57. Six conduction edges by internal photoemission were from 0.4 eV too low to 1.4 eV too high. These figures are from before hydrogen was tethered to the anions in the melt. The channel's gap, which the barrier for electrons subtracts, is unchecked, as are the density, the permittivity and the bonds.", "properties": {}}, "caveats": ["The barriers rest on the dipoles of the film's faces, which the potential and the assumed amount of hydrogen set, and the standard errors leave that out. The potential feels no long-range field, and nothing keeps a film unpolarised. So a stack's barriers are for the film's middle, between faces whose own can differ by 2 eV. An insulator that is grown on a sheet may meet it quite differently, and its screening of the sheet's gap isn't included.", "A stack has a gap if r²SCAN gives it over 0.3 eV at its one k-point. The others are averaged in, and the mean is unsound if they are the majority.", "By our own rule, a cell is partly crystallised if its cations' strongest Bragg peak is over half a perfect crystal's. Glassy ones have 0.15 to 0.4 of it, and some lie between.", "The hybrid's gaps of these glasses can miss those of real films by about 2 eV either way. Silica's is 9.9 eV against a measured 8.9 (Afanas'ev and Stesmans, 2000).", "The quick quench leaves defects in some films, such as molecules of water, or silicon with under four anions."], "against_photoemission": "This very pair wasn't compared. In the check's Al₂O₃ on monolayer MoS₂, the insulator's conduction edge over the channel's valence edge is 0.31 eV above one group's measured value, and the barrier for holes is 0.61 eV below one group's measured value. In the check's Al₂O₃ on multilayer MoS₂, the barrier for holes is within 0.1 eV of the median of 2 series of measurements (whose values span 0.0 eV). In the check's Al₀.₇₁Hf₀.₂₉O₁.₆₅ on multilayer MoS₂, the barrier for holes is 0.25 eV below one group's measured value. This design may miss by another amount.", "this_stack": {"electron_barrier_ev": 1.393, "hole_barrier_ev": 2.603, "r2scan_gap_at_one_k_point_ev": 2.092}, "mean_of_all_stacks": {"electron_barrier_ev": 1.275, "hole_barrier_ev": 2.723, "percent_with_a_gap": 100.0}, "partly_crystallised": false, "strongest_bragg_peak_of_the_cations": 0.181, "closest_pair_across_without_hydrogen": {"atoms": "S–O", "angstrom": 2.9}, "hydrogens_on_no_anion": 0, "oxygens_with_two_or_more_hydrogens": 0, "quench_ps": 14.7, "structure_from_learned_potential": {"lattice_angstrom": [[11.0, 0.0, 0.0], [-5.5, 9.526, 0.0], [0.0, 0.0, 25.662]], "sites_fractional": [["Mo", 0.1483, 0.6712, 0.0524], ["S", 0.8141, 0.338, 0.9909], ["S", 0.8156, 0.3386, 0.1118], ["Mo", 0.3139, 0.0029, 0.0526], ["S", 0.9823, 0.672, 0.9919], ["S", 0.9813, 0.6704, 0.1131], ["Mo", 0.1477, 0.1706, 0.0523], ["S", 0.8152, 0.8374, 0.9929], ["S", 0.8145, 0.8382, 0.1134], ["Mo", 0.3129, 0.503, 0.0523], ["S", 0.9814, 0.17, 0.9912], ["S", 0.9816, 0.1737, 0.1122], ["Mo", 0.4794, 0.8372, 0.0528], ["S", 0.1491, 0.506, 0.9913], ["S", 0.1471, 0.5038, 0.1127], ["Mo", 0.4806, 0.3369, 0.0525], ["S", 0.1477, 0.0032, 0.9922], ["S", 0.1476, 0.0045, 0.1131], ["Mo", 0.6478, 0.6709, 0.0528], ["S", 0.3144, 0.337, 0.9918], ["S", 0.3142, 0.3376, 0.1131], ["Mo", 0.8154, 0.0047, 0.0526], ["S", 0.4801, 0.6706, 0.993], ["S", 0.4795, 0.6695, 0.1126], ["Mo", 0.6477, 0.1716, 0.052], ["S", 0.3143, 0.8377, 0.9919], ["S", 0.3134, 0.8367, 0.1136], ["Mo", 0.8152, 0.5049, 0.052], ["S", 0.4802, 0.17, 0.9919], ["S", 0.481, 0.1706, 0.1129], ["Mo", 0.9816, 0.8371, 0.053], ["S", 0.6474, 0.5043, 0.9918], ["S", 0.6478, 0.5047, 0.1129], ["Mo", 0.9818, 0.3385, 0.0512], ["S", 0.6477, 0.0036, 0.9922], ["S", 0.6479, 0.0053, 0.1126], ["O", 0.0987, 0.239, 0.5707], ["O", 0.5348, 0.6396, 0.878], ["O", 0.7702, 0.775, 0.4052], ["O", 0.8272, 0.508, 0.2971], ["Al", 0.2372, 0.5116, 0.7289], ["Ga", 0.2625, 0.5849, 0.3279], ["Al", 0.8661, 0.1387, 0.2435], ["O", 0.9831, 0.5004, 0.4394], ["Ga", 0.4413, 0.2445, 0.7078], ["O", 0.6105, 0.7748, 0.7979], ["O", 0.5306, 0.4934, 0.4022], ["Al", 0.691, 0.2408, 0.7283], ["Al", 0.5004, 0.0018, 0.6589], ["O", 0.1764, 0.1642, 0.3105], ["O", 0.5847, 0.7746, 0.5861], ["O", 0.3898, 0.3189, 0.6546], ["Al", 0.8234, 0.3788, 0.4791], ["O", 0.5176, 0.7298, 0.222], ["O", 0.2772, 0.9037, 0.7833], ["Ga", 0.4534, 0.4243, 0.335], ["O", 0.0537, 0.5963, 0.811], ["Al", 0.3157, 0.6894, 0.4559], ["O", 0.0578, 0.8551, 0.714], ["Ga", 0.22, 0.1853, 0.6137], ["O", 0.6492, 0.344, 0.2124], ["O", 0.93, 0.0922, 0.7493], ["O", 0.8558, 0.3433, 0.3515], ["Ga", 0.0533, 0.0229, 0.2647], ["O", 0.3033, 0.4378, 0.3219], ["O", 0.1477, 0.0294, 0.4082], ["Al", 0.879, 0.2054, 0.3734], ["O", 0.9273, 0.2044, 0.8584], ["O", 0.662, 0.9754, 0.5054], ["O", 0.8479, 0.2305, 0.4493], ["Ga", 0.7733, 0.0048, 0.7076], ["O", 0.5371, 0.5101, 0.7405], ["O", 0.7258, 0.4128, 0.4257], ["O", 0.665, 0.8175, 0.6945], ["O", 0.3466, 0.7558, 0.8661], ["Al", 0.3613, 0.1298, 0.5147], ["Al", 0.3225, 0.8412, 0.562], ["Al", 0.84, 0.6144, 0.5762], ["O", 0.8396, 0.0256, 0.6367], ["O", 0.3686, 0.2438, 0.5627], ["Ga", 0.4925, 0.4113, 0.5935], ["O", 0.2395, 0.9323, 0.3437], ["O", 0.9314, 0.8822, 0.3122], ["Ga", 0.2223, 0.751, 0.8199], ["O", 0.3785, 0.5925, 0.6826], ["Al", 0.5645, 0.7816, 0.5152], ["Ga", 0.1128, 0.1173, 0.4637], ["O", 0.2479, 0.1413, 0.7399], ["O", 0.7836, 0.0219, 0.3897], ["O", 0.7161, 0.2596, 0.5308], ["Ga", 0.9446, 0.7149, 0.2949], ["Ga", 0.6424, 0.6986, 0.2545], ["Ga", 0.9592, 0.2474, 0.7918], ["O", 0.5674, 0.5067, 0.2804], ["O", 0.4224, 0.9476, 0.2486], ["O", 0.8664, 0.2935, 0.2277], ["Al", 0.9712, 0.5149, 0.7546], ["O", 0.6731, 0.705, 0.495], ["O", 0.1388, 0.9964, 0.6144], ["Ga", 0.1193, 0.4157, 0.4356], ["O", 0.7468, 0.6027, 0.8264], ["Al", 0.2608, 0.1023, 0.3542], ["O", 0.9028, 0.7911, 0.5474], ["Ga", 0.5276, 0.669, 0.7335], ["Al", 0.1186, 0.8365, 0.4031], ["O", 0.9846, 0.6822, 0.3653], ["O", 0.2501, 0.5755, 0.3985], ["O", 0.1914, 0.9798, 0.2434], ["Al", 0.8803, 0.5002, 0.3832], ["O", 0.4209, 0.0149, 0.5356], ["O", 0.6738, 0.4527, 0.5846], ["Ga", 0.0481, 0.5104, 0.6334], ["O", 0.9276, 0.1646, 0.3083], ["O", 0.58, 0.2907, 0.7634], ["Al", 0.1171, 0.1846, 0.7292], ["O", 0.8441, 0.883, 0.8688], ["Al", 0.2294, 0.9675, 0.7312], ["Al", 0.6021, 0.6609, 0.4299], ["O", 0.6812, 0.0118, 0.2405], ["Al", 0.7022, 0.49, 0.2499], ["O", 0.6416, 0.063, 0.7122], ["Al", 0.2546, 0.8558, 0.2832], ["O", 0.4938, 0.7293, 0.4458], ["O", 0.9689, 0.074, 0.2174], ["Al", 0.7987, 0.0531, 0.4589], ["O", 0.3555, 0.7625, 0.305], ["O", 0.6171, 0.0959, 0.6076], ["O", 0.1889, 0.3073, 0.4744], ["O", 0.0932, 0.7138, 0.2649], ["O", 0.1859, 0.5319, 0.4948], ["O", 0.6573, 0.305, 0.6714], ["O", 0.1465, 0.7789, 0.5473], ["O", 0.2001, 0.5392, 0.5979], ["O", 0.3921, 0.759, 0.5246], ["O", 0.9899, 0.7709, 0.4572], ["O", 0.1024, 0.4455, 0.2955], ["O", 0.3898, 0.0527, 0.6905], ["O", 0.0953, 0.5334, 0.7058], ["O", 0.4343, 0.2545, 0.3585], ["O", 0.4553, 0.2166, 0.4622], ["O", 0.8492, 0.5625, 0.7324], ["O", 0.1424, 0.3422, 0.7607], ["O", 0.2137, 0.7735, 0.445], ["Al", 0.0859, 0.9015, 0.5575], ["O", 0.6464, 0.8161, 0.3106], ["Ga", 0.9282, 0.7086, 0.6811], ["O", 0.9571, 0.6094, 0.6271], ["O", 0.908, 0.3208, 0.6226], ["Al", 0.4453, 0.7006, 0.8341], ["Ga", 0.6749, 0.4888, 0.7642], ["Al", 0.7037, 0.736, 0.8446], ["Al", 0.0542, 0.6626, 0.4872], ["Ga", 0.3945, 0.6538, 0.6137], ["Al", 0.1206, 0.2937, 0.3201], ["O", 0.3856, 0.8368, 0.6264], ["O", 0.7945, 0.6774, 0.2371], ["Al", 0.9741, 0.2, 0.6204], ["Ga", 0.7211, 0.3027, 0.6052], ["Al", 0.6039, 0.0781, 0.5392], ["Al", 0.7954, 0.8878, 0.3523], ["Al", 0.5208, 0.8513, 0.2676], ["Al", 0.8582, 0.8072, 0.4772], ["O", 0.4043, 0.5082, 0.5697], ["Ga", 0.7389, 0.8278, 0.6259], ["O", 0.8593, 0.3252, 0.7601], ["Al", 0.5428, 0.3385, 0.417], ["O", 0.062, 0.2777, 0.3864], ["O", 0.1067, 0.2225, 0.6651], ["O", 0.794, 0.7006, 0.6361], ["O", 0.351, 0.6208, 0.7774], ["Ga", 0.2188, 0.4155, 0.5403], ["O", 0.9189, 0.9978, 0.4766], ["O", 0.8974, 0.5371, 0.5239], ["O", 0.1774, 0.032, 0.5097], ["Ga", 0.9244, 0.4103, 0.2827], ["H", 0.4627, 0.0419, 0.2338], ["H", 0.7171, 0.3111, 0.2114], ["H", 0.6515, 0.0165, 0.2053], ["H", 0.1744, 0.9452, 0.208], ["H", 0.9033, 0.1071, 0.863], ["H", 0.5137, 0.6247, 0.915], ["H", 0.8441, 0.6274, 0.831], ["H", 0.8838, 0.8855, 0.9026]]}, "structure_after_r2scan": {"lattice_angstrom": [[11.0, 0.0, 0.0], [-5.5, 9.526, 0.0], [0.0, 0.0, 25.662]], "sites_fractional": [["Mo", 0.0705, 0.6399, 0.0539], ["S", 0.7362, 0.3072, 0.9924], ["S", 0.7388, 0.3061, 0.1136], ["Mo", 0.2371, 0.9732, 0.0543], ["S", 0.9034, 0.6403, 0.9934], ["S", 0.904, 0.6389, 0.1153], ["Mo", 0.0697, 0.1399, 0.0547], ["S", 0.7361, 0.8057, 0.9945], ["S", 0.7376, 0.8075, 0.1159], ["Mo", 0.2363, 0.4729, 0.0541], ["S", 0.9036, 0.1386, 0.9929], ["S", 0.9028, 0.1426, 0.1144], ["Mo", 0.4034, 0.8066, 0.0544], ["S", 0.0716, 0.4745, 0.9925], ["S", 0.0691, 0.4725, 0.1147], ["Mo", 0.4032, 0.3066, 0.0551], ["S", 0.0695, 0.9729, 0.9938], ["S", 0.0704, 0.9733, 0.1154], ["Mo", 0.5697, 0.64, 0.0554], ["S", 0.2369, 0.3059, 0.9938], ["S", 0.2359, 0.3067, 0.1157], ["Mo", 0.737, 0.9736, 0.0545], ["S", 0.4036, 0.6399, 0.9939], ["S", 0.4014, 0.639, 0.1154], ["Mo", 0.5705, 0.1402, 0.0537], ["S", 0.2375, 0.8073, 0.9933], ["S", 0.2362, 0.806, 0.1152], ["Mo", 0.7369, 0.4732, 0.0543], ["S", 0.4031, 0.1407, 0.9936], ["S", 0.4044, 0.1395, 0.1154], ["Mo", 0.9034, 0.8061, 0.0549], ["S", 0.5692, 0.4733, 0.9942], ["S", 0.571, 0.4736, 0.116], ["Mo", 0.9039, 0.3071, 0.0526], ["S", 0.5703, 0.9727, 0.9933], ["S", 0.5703, 0.974, 0.1151], ["O", 0.1212, 0.2495, 0.5698], ["O", 0.5518, 0.6494, 0.8802], ["O", 0.7852, 0.7855, 0.4048], ["O", 0.8248, 0.5151, 0.3086], ["Al", 0.2602, 0.526, 0.7282], ["Ga", 0.2887, 0.5808, 0.3281], ["Al", 0.881, 0.1552, 0.2443], ["O", 0.0031, 0.5161, 0.4392], ["Ga", 0.4605, 0.2529, 0.7071], ["O", 0.6316, 0.7842, 0.8004], ["O", 0.5592, 0.4981, 0.4019], ["Al", 0.712, 0.2519, 0.727], ["Al", 0.5218, 0.0122, 0.6573], ["O", 0.1972, 0.1609, 0.3044], ["O", 0.6057, 0.7857, 0.5853], ["O", 0.4116, 0.3303, 0.6545], ["Al", 0.848, 0.3908, 0.478], ["O", 0.5478, 0.7475, 0.2166], ["O", 0.2982, 0.907, 0.7785], ["Ga", 0.4821, 0.4287, 0.3349], ["O", 0.0764, 0.602, 0.8099], ["Al", 0.3317, 0.6928, 0.4552], ["O", 0.0746, 0.8673, 0.713], ["Ga", 0.2415, 0.1955, 0.6128], ["O", 0.667, 0.3502, 0.2181], ["O", 0.9521, 0.1053, 0.749], ["O", 0.9102, 0.3713, 0.3489], ["Ga", 0.0529, 0.0189, 0.2635], ["O", 0.3257, 0.4322, 0.3306], ["O", 0.1779, 0.0383, 0.4057], ["Al", 0.9065, 0.2183, 0.3702], ["O", 0.9566, 0.2255, 0.8581], ["O", 0.6833, 0.9857, 0.5032], ["O", 0.8842, 0.2487, 0.4493], ["Ga", 0.7964, 0.0185, 0.7066], ["O", 0.5587, 0.5246, 0.7417], ["O", 0.7466, 0.4106, 0.4233], ["O", 0.6889, 0.8304, 0.6949], ["O", 0.3673, 0.7698, 0.8659], ["Al", 0.3816, 0.138, 0.5144], ["Al", 0.3422, 0.8493, 0.561], ["Al", 0.8597, 0.6248, 0.5756], ["O", 0.8619, 0.0368, 0.636], ["O", 0.3912, 0.2529, 0.5625], ["Ga", 0.5144, 0.4207, 0.5933], ["O", 0.2539, 0.9281, 0.3389], ["O", 0.9398, 0.8866, 0.3141], ["Ga", 0.245, 0.7582, 0.8174], ["O", 0.4023, 0.6072, 0.6826], ["Al", 0.5842, 0.7907, 0.514], ["Ga", 0.1373, 0.1271, 0.4603], ["O", 0.2685, 0.1504, 0.7392], ["O", 0.7991, 0.0358, 0.3886], ["O", 0.7402, 0.2693, 0.5293], ["Ga", 0.9511, 0.7182, 0.2984], ["Ga", 0.6638, 0.7103, 0.2526], ["Ga", 0.9838, 0.2625, 0.7909], ["O", 0.5772, 0.5173, 0.2773], ["O", 0.4095, 0.9262, 0.2407], ["O", 0.8919, 0.3171, 0.2312], ["Al", 0.9915, 0.5253, 0.7533], ["O", 0.694, 0.7142, 0.495], ["O", 0.1604, 0.0066, 0.6137], ["Ga", 0.1336, 0.417, 0.4348], ["O", 0.7641, 0.61, 0.8276], ["Al", 0.2833, 0.1026, 0.3492], ["O", 0.9227, 0.8024, 0.5474], ["Ga", 0.5503, 0.6837, 0.7341], ["Al", 0.1407, 0.8463, 0.403], ["O", 0.0076, 0.6968, 0.3662], ["O", 0.2615, 0.5797, 0.3977], ["O", 0.1518, 0.9229, 0.2435], ["Al", 0.8999, 0.5105, 0.3805], ["O", 0.4419, 0.0237, 0.5355], ["O", 0.6948, 0.4621, 0.5834], ["Ga", 0.0701, 0.5227, 0.632], ["O", 0.9505, 0.1679, 0.3075], ["O", 0.6002, 0.3013, 0.7618], ["Al", 0.1389, 0.1956, 0.7285], ["O", 0.8641, 0.8871, 0.8726], ["Al", 0.2489, 0.9765, 0.7284], ["Al", 0.621, 0.6644, 0.4303], ["O", 0.6881, 0.0373, 0.2458], ["Al", 0.7167, 0.4957, 0.2551], ["O", 0.6622, 0.0737, 0.7111], ["Al", 0.253, 0.8283, 0.282], ["O", 0.5087, 0.7284, 0.4453], ["O", 0.9692, 0.0733, 0.2168], ["Al", 0.8233, 0.0677, 0.4575], ["O", 0.3709, 0.7572, 0.3022], ["O", 0.6396, 0.1056, 0.6063], ["O", 0.2143, 0.316, 0.4735], ["O", 0.0845, 0.6653, 0.2709], ["O", 0.2036, 0.5364, 0.4939], ["O", 0.6817, 0.3161, 0.6698], ["O", 0.1663, 0.7886, 0.5468], ["O", 0.2223, 0.5503, 0.5971], ["O", 0.4112, 0.7659, 0.5238], ["O", 0.0118, 0.7851, 0.4574], ["O", 0.1409, 0.444, 0.2894], ["O", 0.4107, 0.0636, 0.6884], ["O", 0.1168, 0.5452, 0.7048], ["O", 0.4582, 0.255, 0.3563], ["O", 0.4768, 0.2214, 0.4619], ["O", 0.8692, 0.5739, 0.7326], ["O", 0.1662, 0.3553, 0.7595], ["O", 0.2353, 0.7836, 0.445], ["Al", 0.1062, 0.9118, 0.5566], ["O", 0.6609, 0.8258, 0.3081], ["Ga", 0.9464, 0.7185, 0.6804], ["O", 0.9775, 0.6204, 0.6269], ["O", 0.9313, 0.3324, 0.6214], ["Al", 0.4655, 0.7116, 0.8354], ["Ga", 0.6944, 0.4991, 0.7643], ["Al", 0.7219, 0.7431, 0.8477], ["Al", 0.0729, 0.6731, 0.4861], ["Ga", 0.4156, 0.6634, 0.6128], ["Al", 0.1451, 0.2926, 0.319], ["O", 0.4067, 0.8467, 0.6256], ["O", 0.8156, 0.6826, 0.2391], ["Al", 0.9968, 0.2114, 0.6193], ["Ga", 0.7448, 0.313, 0.6036], ["Al", 0.6255, 0.0882, 0.5379], ["Al", 0.805, 0.8971, 0.3521], ["Al", 0.5345, 0.8577, 0.2632], ["Al", 0.8784, 0.8189, 0.4764], ["O", 0.4256, 0.5172, 0.5694], ["Ga", 0.7596, 0.8386, 0.6253], ["O", 0.88, 0.3359, 0.759], ["Al", 0.5649, 0.339, 0.4157], ["O", 0.0855, 0.2756, 0.3859], ["O", 0.1279, 0.2324, 0.6644], ["O", 0.8103, 0.7078, 0.6359], ["O", 0.3713, 0.6354, 0.7777], ["Ga", 0.2417, 0.4245, 0.5388], ["O", 0.942, 0.0091, 0.4736], ["O", 0.9173, 0.5483, 0.5236], ["O", 0.1979, 0.0425, 0.5088], ["Ga", 0.9799, 0.4568, 0.28], ["H", 0.428, 0.0065, 0.22], ["H", 0.7409, 0.3246, 0.2177], ["H", 0.6524, 0.0741, 0.2195], ["H", 0.1325, 0.8927, 0.2075], ["H", 0.9367, 0.1306, 0.8649], ["H", 0.5241, 0.6199, 0.9158], ["H", 0.8605, 0.6338, 0.8338], ["H", 0.9144, 0.8917, 0.9038]]}, "definitions": "The barrier for holes is the channel's valence edge less the insulator's, and that for electrons is the insulator's conduction edge less the channel's. By our own rule, the glass's valence edge passes over one filled level for every 20 anions, which in oxides usually puts it 0.2 to 0.7 eV under the highest, and with nitrogen can put it further. Its conduction edge passes over up to as many empty levels that are spread over fewer than ten atoms.", "run_times": ["r²SCAN and HSE06 on the channel in our DFT code, 2 runs (3 to 12 atoms): 8 to 30 s each on 16 vCPUs (AMD EPYC, Intel Xeon).", "melt, quench and vibrations of the glass with PET-MAD, 6 runs (125 atoms): 2,132 to 4,314 s each on 4 vCPUs (AMD EPYC).", "r²SCAN relaxation of the glass in our DFT code, 6 runs (125 atoms): 94 to 353 s each on 16 vCPUs (AMD EPYC, Intel Xeon).", "levels of the glass in our DFT code, once with HSE06 and twice with dielectric-dependent PBE0, 6 runs (125 atoms): 272 to 484 s each on 16 vCPUs (AMD EPYC, Intel Xeon).", "melt and quench of the film with PET-MAD, 16 runs (147 atoms): 997 to 3,388 s each on 4 vCPUs (AMD EPYC, Intel Xeon).", "relaxation of the sheet on the film with PET-MAD and D3, 16 runs (183 atoms): 475 to 765 s each on 4 vCPUs (AMD EPYC).", "r²SCAN+rVV10 relaxation of the stack in our DFT code, 16 runs (183 atoms): 52 to 253 s each on 16 vCPUs (AMD EPYC, Intel Xeon)."]}